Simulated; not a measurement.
{"formula": "Tl2NiHfO6", "space_group": "R3", "property": "band gap", "method": {"name": "HSE06, without phonons or spin–orbit coupling, but for the values that name the coupling", "program": "dft", "known_error": "In our tests on 44 magnetic insulators of 3d metals, HSE06 missed the measured gap, mostly an edge of absorption, by 0.7 eV on average, and was usually too wide."}, "notes": ["Whether the gap is direct is judged in the zone of the magnetic cell, which is twice as large as the crystal's primitive cell and folds its bands.", "That is with the moments along c, and is only an estimate, since a magnet's band edges may be other states in the two methods.", "The remaining notes are on the crystal's structure and ground state.", "r²SCAN+U can choose the wrong magnetic order, or give one to a crystal that really has none."], "structure": {"cell": {"a": 5.504, "c": 14.324}, "sites": [["Tl", "3a", 0, 0, 0], ["Tl", "3a", 0, 0, 0.4908], ["Ni", "3a", 0, 0, 0.7174], ["Hf", "3a", 0, 0, 0.2223], ["O", "9b", 0.0568, 0.709, 0.2928], ["O", "9b", 0.0594, 0.3505, 0.792]], "relaxed_in": "r²SCAN+U (U = 2.4 eV on Ni)", "starting_structure": "a calculated one from the Alexandria database"}, "values": {"band_gap_eV": 1.8, "gap_type": "indirect", "least_direct_gap_eV": 2.03, "band_gap_with_spin_orbit_eV": 1.81, "sizes_of_the_largest_moments_within_atomic_spheres_μB": {"Ni": 1.73}}, "ground_state": {"method": "r²SCAN+U", "program": "dft", "energy_above_hull_meV_per_atom": 79, "band_gap_eV": 1.0, "band_gap_with_spin_orbit_eV": 1.01, "magnetic_order": "antiferromagnetic"}, "notes_on_the_results": {"notes": ["The gap with spin–orbit coupling is HSE06's, plus the 0.01 eV that the coupling adds to the gap in r²SCAN+U on this structure.", "The remaining notes are on the crystal's structure and ground state.", "The crystal's relaxation began in space group C2 with 10 atoms in the primitive cell, and didn't keep that symmetry, though it ended within 0.03 Å of some that it had lacked."]}, "run_times": {"this_property": ["HSE06 single point with band energies (20 atoms, 32 k-points, bands at 1 k-point, spin-polarised): 87 s on 16 vCPUs (AMD EPYC)."]}}